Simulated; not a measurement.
{"formula": "LaIr2", "space_group": "Fd-3m", "property": "Raman spectrum", "method": {"name": "harmonic modes at Γ, from force constants by perturbation theory in r²SCAN", "program": "The DFT code, with our own scripts for the modes and their symmetries", "known_error": "In our tests on 8 metals, half of 23 measured Raman lines were met within 2.1%, but three were 13 to 15% off."}, "notes": ["The lines' areas aren't calculated.", "The k-points can move a metal's low modes far: in our tests a denser mesh raised one by half in one metal, and made a large imaginary one real in another.", "The values leave out spin–orbit coupling."], "caution": "Some of these results are doubtful; see the notes after them.", "values": {"lines_allowed_by_symmetry": 1, "strongest_line_cm-1": 128, "strongest_line_percent_of_area": null, "strongest_line_efficiency_1e-9_per_cm_per_sr": null, "total_efficiency_1e-9_per_cm_per_sr": null, "lines": [{"frequency_cm-1": 128, "symmetry": "T2g", "kinetic_energy_and_motion": "La 100%"}], "optical_modes_by_where_symmetry_allows_them": {"Raman": "T2g", "infrared": "2T1u", "neither Raman nor infrared": "A2u + Eu + T2u"}}, "structure": {"origin_choice": 2, "cell": {"a": 7.702}, "sites": [["La", "8a", 0.125, 0.125, 0.125], ["Ir", "16d", 0.5, 0.5, 0.5]], "relaxed_in": "r²SCAN", "starting_structure": "a measured one from the Crystallography Open Database"}, "ground_state": {"method": "r²SCAN", "program": "dft", "energy_above_hull_meV_per_atom": 0, "magnetic_order": "none"}, "notes_on_the_results": {"notes": ["In r²SCAN the crystal has no gap, so any laser would be in resonance.", "A separate calculation of its harmonic spectrum, by frozen waves, found no imaginary mode at its own wavevectors.", "The remaining notes are on the crystal's structure and ground state.", "Spin–orbit coupling takes the ground state's density of states at the Fermi level from 0.31 to 0.56 per eV per atom. So large a change may come from a sharp peak, and is then unreliable."]}, "run_times": {"this_property": ["r²SCAN DFPT Γ-point phonons with their ground state (6 atoms, 9×9×9 k-mesh): 99 s on 16 vCPUs (AMD EPYC)."]}}